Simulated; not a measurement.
{"formula": "CaLa2Rh4Sn3", "space_group": "P-4m2", "property": "optical response and colour of a metal", "method": {"name": "r²SCAN", "program": "dft", "known_error": "In our tests on 21 metals, its reflectance near 633 nm missed the measured one by 4 percentage points in the median, but by 19 to 28 in copper, TiN and AuAl₂, and in an earlier test by 38 in VN."}, "notes": ["The spectrum is that of independent particles, without local fields or spin–orbit coupling. The free electrons' damping isn't calculated, but taken as 0.1 eV. The transitions between bands are smeared by 0.1 eV, and their lifetimes, which would smooth peaks and dips, are left out.", "A reflectance is a flat surface's at normal incidence, and the colour is that of its mirror reflection in daylight. They and ε are means over polarisations. The film is free-standing and has that mean ε, and the sunlight is AM1.5G. The sphere is far smaller than the wavelength, and a value for a range is a mean over photon energy. The dip is the lowest clear local minimum from 390 to 750 nm, and its place is only rough.", "r²SCAN misplaces the f levels of La, so the transitions from or to them are unreliable.", "The lowest plasmon is taken as the first energy at which ε₁ rises through zero with an ε₂ under 2, or under 5 if that zero is sharp. The strongest peak of energy loss can lie far higher. Over 8 eV ε₁ often grazes zero, so the plasmon can be many eV wide, and another zero could have counted. Its energy hasn't been tested against measurement."], "structure": {"cell": {"a": 4.42, "c": 11.434}, "sites": [["Ca", "1a", 0, 0, 0], ["La", "2g", 0, 0.5, 0.262], ["Rh", "1c", 0.5, 0.5, 0.5], ["Rh", "1d", 0, 0, 0.5], ["Rh", "2g", 0, 0.5, 0.8518], ["Sn", "1b", 0.5, 0.5, 0], ["Sn", "2g", 0, 0.5, 0.6232]], "relaxed_in": "r²SCAN", "starting_structure": "a calculated one from the Alexandria database"}, "values": {"unscreened_plasma_energy_of_free_electrons_eV": 3.03, "least_unscreened_plasma_energy_over_polarisations_eV": 2.56, "polarisation_of_plasmon_and_onset": "across c", "lowest_plasmon_eV": 13.08, "interband_onset_eV": null, "reflectance_percent": {"450 nm": 51, "550 nm": 53, "633 nm": 49, "650 nm": 48}, "permittivity_at_633_nm": {"ε1": 6.7, "ε2": 19}, "dip_in_reflectance": {"wavelength_nm": 700, "reflectance_percent": 45}, "interband_ε2": {"0.5 eV": 54, "0.75 eV": 38, "1 eV": 30, "1.25 eV": 18, "1.5 eV": 15, "2 eV": 20, "3 eV": 11, "5 eV": 5.6}, "colour_CIELAB": {"L*": 77, "a*": -2, "b*": 1, "C*": 2}, "sunlight_absorbed_by_an_opaque_piece_percent": 47, "daylight_through_a_10_nm_film_percent": 23, "width_of_hyperbolic_range_eV": 0.0, "absorption_of_a_small_sphere_in_water_um2_per_um3": {"400 to 700 nm": 16, "700 to 1350 nm": 6.9}, "mean_interband_ε2_from_800_to_2500_nm": 29}, "ground_state": {"method": "r²SCAN", "program": "dft", "energy_above_hull_meV_per_atom": 66, "magnetic_order": "none"}, "notes_on_the_results": {"notes": ["The free electrons' plasma energy is 3.03 eV (3.2 across c and 2.6 along c). The plasmon is given for light polarised across c, where the crystal conducts best. That polarisation's ε₁ first rises through zero at 1.17 eV, but with an ε₂ of 21 that is too damped to count as a plasmon. The lowest zero that is sharp, or has little loss, is the plasmon at 13.08 eV.", "Up to 8 eV, the mean ε₂ of the transitions between bands has a local peak of 21 at 2.1 eV. For light polarised across c, the ε₂ of the transitions between bands is already over 1 at 0.3 eV, the lowest energy that is looked at, so no onset is given. A clear window, in which it stays under 1 just above the plasmon, is looked for only where the plasmon lies under 5 eV.", "The absorption of a small sphere of it in water has no strong, clear peak between 0.5 and 5 eV, but rises to 70 μm² per μm³ by 5 eV. The sphere's plasmon needs ε₁ near −3.5 and a small ε₂.", "From 4.91 eV to 5.78 eV, ε₁ is negative for one polarisation and positive for another, and that is the widest of several such stretches. But to count as hyperbolic it has to be larger in size than ε₂ in both, and no such range is 0.05 eV wide. Within that stretch it comes nearest at 5.40 eV, where ε is 1.0 + 5.9i across c and −1.5 + 4.9i along c."]}, "run_times": {"this_property": ["r²SCAN single point with independent-particle optics (10 atoms, 256 k-points, 128-point k-mesh for the optics, 187 bands, k·p interpolation between the k-points): 2.1 min on 4 vCPUs (AMD EPYC)."]}}